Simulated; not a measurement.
{"formula": "In4I4Br", "space_group": "C2/m", "property": "plasma frequency and Fermi velocity", "method": {"name": "r²SCAN+rVV10", "program": "The DFT code and BoltzTraP2 26.3.1", "known_error": "In our tests on 28 metals, its plasma frequencies missed the measured ones by 13% in the median and were mostly too high, most of all in the magnets Fe and FeSn, at 1.7 and 2.6 times the measured."}, "notes": ["BoltzTraP2 interpolated the bands from 184 irreducible k-points. The sums over the Fermi surface are at 300 K, without spin–orbit coupling. The plasma frequency is Drude's, unscreened. All electrons are taken to have one mean free path λ, which isn't calculated. Correlations that make electrons heavier are left out."], "structure": {"cell": {"a": 15.011, "b": 4.621, "c": 11.454, "beta": 118.89}, "sites": [["In", "4i", 0.2026, 0, 0.3045], ["In", "4i", 0.4135, 0, 0.1109], ["I", "4i", 0.1979, 0, 0.8076], ["I", "4i", 0.3992, 0, 0.5885], ["Br", "2a", 0, 0, 0]], "relaxed_in": "r²SCAN+rVV10", "starting_structure": "a calculated one from the Alexandria database"}, "values": {"plasma_frequency_eV": 1.8, "rms_fermi_velocity_1e5_m_per_s": 3.16, "resistivity_times_mean_free_path_1e-16_ohm_m2": 51.1, "lowest_plasma_frequency_eV": 1.3, "highest_plasma_frequency_eV": 2.23, "resistivity_times_mean_free_path_along_best_axis_1e-16_ohm_m2": 35.0, "resistivity_times_mean_free_path_along_worst_axis_1e-16_ohm_m2": 84.5}, "ground_state": {"method": "r²SCAN+rVV10", "program": "dft", "energy_above_hull_meV_per_atom": 108, "magnetic_order": "none"}, "notes_on_the_results": {"notes": ["The plasma frequency is 2.23 eV along b, 1.75 at 8° from c and 1.30 at 8° from the normal to the bc plane, with a root mean square of 1.80. On their own k-mesh, these sums have 0.48 states per eV and atom at the Fermi level.", "The resistivity times λ is 35.0 × 10⁻¹⁶ Ω m² along b, 54.6 at 8° from c and 84.5 at 8° from the normal to the bc plane, with a harmonic mean of 51.1."]}, "run_times": {"this_property": ["r²SCAN+rVV10 single point with band energies, 3 runs (9 atoms, 144 k-points): from 14 s (bands at 67 k-points) to 44 s (bands at 320 k-points) on 16 vCPUs (Intel Xeon), summing to 80 s.", "BoltzTraP2, band interpolation and Boltzmann transport, 2 runs (9 atoms, 3 bands): 3 s (67 irreducible k-points) and 3 s (184 irreducible k-points) on 4 vCPUs (AMD EPYC).", "Together these used 22 vCPU-minutes."]}}